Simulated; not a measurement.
{"formula": "Ca2Al2Hf2O9", "space_group": "Pbcn", "property": "point defect", "of": {"defect": "Si on Al's site"}, "method": {"name": "HSE06 supercell at one k-point, with the atoms held where r²SCAN left them after a search in PBEsol, and corrected for its size", "program": "VASP 6.6.1, with our DFT code for the band gap and the permittivities, and pydefect 0.10.1 for the correction"}, "notes": ["Charges from +1 to −1 were calculated, in a supercell of 120 atoms whose images lie 10.6 Å apart. There, at one mean-value k-point, away from Γ, VASP relaxed eleven defect structures with PBEsol, and then, with r²SCAN, the best at each charge that the defect held. A relaxation stops, often at its first step in the second functional, once it is predicted to gain under 4 meV more in the first or 8 meV in the second, and that gain is counted. One that runs out of steps may have up to 50 meV left. The size correction (after Kumagai and Oba) uses a static permittivity of 10.1 to 13.8 by axis.", "VASP then ran HSE06 on three of the defect's structures and on the perfect cell, with the atoms held. Those are the states that were stable in r²SCAN or might become so, and the hybrid hasn't tested any other charge. The valence-band top is the perfect cell's highest level, moved by r²SCAN's step from its k-point to the true top, and the gap of 6.8 eV is HSE06's by our DFT code. These values leave out spin–orbit coupling, which hardly changes the ground state's gap.", "Only the nearest neighbours are listed, so longer bonds may be left out.", "The remaining notes are on the crystal's structure and ground state.", "The gap in r²SCAN is typically 20 to 30% too narrow, by our tests."], "caution": "Some of these results are doubtful; see the notes after them.", "structure": {"cell": {"a": 9.074, "b": 5.53, "c": 14.904}, "sites": [["Ca", "8d", 0.0643, 0.1392, 0.1442], ["Al", "8d", 0.1586, 0.3073, 0.528], ["Hf", "8d", 0.1537, 0.3587, 0.8326], ["O", "4c", 0, 0.4816, 0.25], ["O", "8d", 0.0125, 0.2318, 0.9266], ["O", "8d", 0.1636, 0.3108, 0.4095], ["O", "8d", 0.1645, 0.0309, 0.7724], ["O", "8d", 0.2279, 0.4227, 0.0723]], "relaxed_in": "r²SCAN", "starting_structure": "a guess, made by putting other elements into another crystal's structure, and relaxing or resizing it with learned potentials"}, "values": {"host_band_gap_eV": 6.84, "stable_charges": null, "transition_levels": [{"charges": "+1/-1", "above_valence_band_eV": null, "below_conduction_band_eV": null}]}, "ground_state": {"method": "r²SCAN", "program": "our DFT code", "energy_above_hull_meV_per_atom": 0, "magnetic_order": "none"}, "notes_on_the_results": {"notes": ["As the Fermi level rises through the gap, the defect's charge seems to go from +1 to −1. (+1/−1) isn't settled: at a charge of 0, the study in r²SCAN, with self-interaction taken out, traps its electron, and the hybrid binds it less than that study does, and by under 0.6 eV if at all, on a structure from that study. Whatever that state's energy, the charges +1 and −1 cross 6.24 eV above the valence-band top and 0.61 eV below the conduction-band bottom, so the donor level is at least that deep. The charge of −1 may not be stable at all, since the state at a charge of 0 may lie lower.", "Counting from the valence-band top, the study from r²SCAN's energies, in the same gap, has (+1/0) at 5.74 eV; (0/−1) unsettled at 6.66 eV. That study's energy at a charge of 0 isn't plain r²SCAN's, whose self-interaction tends to spread a carrier. The trapped electron's energy is taken from its orbital, as calculated in the same structure without that carrier.", "At a charge of +1, it has 4 O at 1.63 to 1.65 Å, where Al had 4 O at 1.76 Å. At a charge of −1, it has 4 O at 1.73 to 2.00 Å, where Al had 4 O at 1.76 Å, and lies 0.4 Å off the site, and one O atom has moved 0.8 Å off its site.", "With self-interaction taken out, the study in r²SCAN traps an electron 1.10 eV from the conduction-band bottom, at a charge of 0. Methods can differ by half an eV or more on such a carrier, even on one structure.", "These further numbers aren't settled. A state at a charge of 0 isn't counted, since a carrier is bound less than in r²SCAN with its self-interaction taken out. If it is counted, then by HSE06's own states, at +1, 0 and −1, the metastable (+1/0) lies 0.49 eV below the conduction-band bottom.", "HSE06 often makes so wide a gap too narrow, by a few tenths of an eV or, in the widest, by over 2 eV, so levels may lie further from one edge or both than is given, and one just inside the true gap may be missed."], "on_the_method": {"known_error": "Twenty donors' levels were 0.13 eV from measured ones on average, but the eight deeper than 0.1 eV were 0.3 off and the worst 1.2."}}, "run_times": {"this_property": ["Our DFT code, HSE06 single point with band energies (60 atoms, 8 k-points, bands at 2 k-points): 2.5 min on 32 vCPUs (AMD EPYC).", "Our DFT code, r²SCAN single point with band energies (60 atoms, 30 k-points, bands at 4 k-points): 24 s on 16 vCPUs (Intel Xeon).", "Our DFT code, r²SCAN DFPT Γ-point phonons, permittivity and Born charges with their ground state (60 atoms, 12 k-points, further k-points of its own for the field's response): 6.5 min on 16 vCPUs (Intel Xeon).", "pydefect, finite-size charge corrections, 20 runs: 2 to 5 s each on 4 vCPUs, summing to 59 s.", "Its runs, timed or not, include those on the perfect crystal, and the semilocal search for the defect's structures."]}}